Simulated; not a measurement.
{"material": "amorphous SiO₂/largely crystalline HfO₂ with an oxide layer of 50% Nd and 50% Sc", "family": "dipole layers between amorphous silica and largely crystalline hafnia", "design": {"dopant": "Sc", "codopant": "Nd", "share": 50}, "added_cations_1e14_per_cm2": {"Nd": 3.63, "Sc": 3.63}, "method": "Learned potentials made this structure. NEP89 quenched the two films, and PET-MAD relaxed them, and then, with every mass set to 25 u, melted the middle of the stack at 5000 K, held it at 3200 K for 4.5 ps, cooled it to 1400 K in 9 ps and then to 100 K, and relaxed it. r²SCAN in our DFT code at 500 eV (PAW, Γ point, dipole correction) then relaxed it for up to 12 steps, towards 0.12 eV/Å. Atoms tagged 0 stayed where the potentials put them, and those tagged 2 moved as one body. The undoped stacks' and crystalline oxides' values were calculated beforehand in our DFT code, with the same PAW files. A threshold shift is the vacuum step of a blank, which is the same stack with a layer of HfO₂, less this stack's. The learned potential is poor for open 4f shells, so it melted La in place of Nd, and only the DFT relaxation tells the two apart. There Nd is trivalent, with its 4f electrons held in the core, so their levels are left out of the gap.", "check_against_measurements": "This method missed its check: for six elements, differences between mean shifts were 0.32 V off, where 0.25 was allowed and predicting no change gives 0.44. That supports a large change's direction, and not its size. The other quantities are unchecked. No measured shift was compared for Nd. Measured with Sc alone, in other stacks: −0.05 V for a whole film of its oxide, with fixed charge taken out (Adachi et al., ECS Transactions 11(4), 157, 2007).", "limits": "There is no silicon channel, gate metal or fixed charge, and the layer was put at the interface by hand. The potentials have no explicit long-range electrostatics. PET-MAD's energies favour large dipoles more than r²SCAN's do, so it probably exaggerates differences between layers. The slab's free faces can set its gap. The melt's height is fixed by an assumed volume for each oxide, which the added thickness mostly repeats.", "note": "This is one small glass. Its step scatters from glass to glass by 0.6 to 1.2 V, depending on the layer, so only the mean of many is a prediction. A state's shares are as our DFT code divides it among the atoms, and another division would give other shares.", "caution": "Some of these results are doubtful; see the notes after them.", "zero_of_the_shifts": "The blank only adds HfO₂ to HfO₂, which should shift nothing, yet its vacuum step lies 0.26 ± 0.05 V from that of the stack with no layer, for an unknown cause. So the zero of these shifts is unsure by about that much, and those from the blank were mostly more negative than the measured ones.", "threshold_shift_of_all_cells_V": {"mean": -0.433, "standard_error": 0.063, "cells": 128, "mean_from_the_stack_with_no_layer": -0.168}, "r2SCAN": {"vacuum_step_hafnia_less_silica_eV": -0.173, "slab_gap_eV": 3.814, "highest_filled_state_shares": {"Si": 0.0, "O": 0.94, "Hf": 0.01, "Sc": 0.04, "Nd": 0.0}, "lowest_empty_state_shares": {"Si": 0.04, "O": 0.51, "Hf": 0.06, "Sc": 0.03, "Nd": 0.36}, "threshold_shift_V": -1.355, "largest_force_left_eV_per_angstrom": 0.271, "dopants": {"Nd": {"effective_coordination_number": 5.54, "oxygen_bond_angstrom": 2.378, "share_of_its_oxygens_on_Si": 0.32, "share_of_its_oxygens_on_Hf": 0.68}, "Sc": {"effective_coordination_number": 5.27, "oxygen_bond_angstrom": 2.089, "share_of_its_oxygens_on_Si": 0.18, "share_of_its_oxygens_on_Hf": 0.71}}, "Si_O_Si_bridges": 44, "oxygens_on_one_Si": 8, "O_O_bonds": 0}, "structure_from_the_learned_potentials": {"cell_angstrom": [10.5, 10.5, 29.0], "elements": "Si O O O O O O O O O Si O Si O O Si Si Si O O O O Si O O O O O Si O O Si O O O Si Si O O O O O O O O Si O Si O O Si Si Si O Si Si Si Si O O Si O O Si O O O Si O O Si O O O Hf Hf Hf O O Hf Hf O O O O Hf O O O Hf O O Hf O O O Hf O O Hf Hf Hf O Hf O O O O Hf O Hf O O O Hf Hf O O O O Hf O Hf O Hf O O O O Hf O O O O O O O Hf O O O O Hf Hf O O Sc O Sc O Nd Nd Nd O O Sc Nd Sc O O O O O O", "tags": "10111111100010110000100100100100111111000100100010111111100011001100011121121111111122221112121212122121122122222111212221212212122211211121122211111111111111111111", "positions_angstrom": [[6.476, 4.183, 11.521], [1.604, 3.578, 8.586], [9.11, 1.627, 9.531], [9.622, 1.227, 12.058], [6.964, 5.632, 12.101], [8.1, 9.764, 9.888], [5.231, 3.36, 12.206], [5.852, 4.628, 10.085], [5.545, 9.577, 10.568], [5.848, 6.997, 8.949], [1.526, 3.075, 7.053], [8.261, 9.441, 5.322], [8.132, 1.729, 12.468], [1.726, 1.472, 6.988], [2.712, 6.754, 14.975], [2.253, 7.936, 13.897], [8.939, 3.014, 5.968], [4.393, 4.19, 6.995], [9.164, 0.213, 7.445], [5.529, 4.785, 5.936], [4.673, 1.485, 10.191], [5.599, 0.946, 6.15], [9.341, 0.075, 5.827], [0.534, 0.006, 10.117], [7.541, 5.536, 7.506], [2.897, 3.779, 6.389], [3.28, 1.73, 12.426], [0.413, 10.182, 5.565], [8.28, 0.438, 8.765], [2.253, 7.172, 12.437], [4.138, 5.215, 8.228], [7.196, 8.347, 5.954], [1.461, 7.916, 9.99], [7.329, 8.226, 11.892], [0.736, 2.703, 10.795], [1.682, 3.849, 10.152], [10.32, 1.386, 10.59], [3.608, 4.624, 17.796], [1.435, 9.415, 7.805], [3.192, 10.084, 5.917], [8.231, 4.339, 5.264], [8.149, 1.983, 14.071], [5.116, 2.912, 7.691], [6.744, 0.899, 8.48], [8.22, 6.709, 9.841], [7.1, 5.345, 5.946], [7.702, 2.66, 6.992], [7.386, 6.855, 8.45], [2.983, 9.966, 10.106], [7.171, 6.848, 5.266], [1.593, 9.448, 9.459], [4.88, 5.823, 9.497], [4.111, 2.505, 11.316], [7.68, 3.077, 11.647], [4.469, 10.435, 9.727], [8.039, 6.772, 11.473], [7.05, 9.637, 11.13], [1.708, 10.411, 6.549], [7.702, 8.119, 7.483], [9.097, 1.572, 5.176], [8.441, 2.876, 15.508], [9.808, 2.278, 16.119], [4.488, 10.1, 8.146], [6.295, 1.896, 7.288], [9.397, 6.582, 12.248], [3.21, 3.629, 10.609], [5.653, 8.899, 5.972], [4.717, 10.113, 6.537], [10.487, 3.394, 6.479], [0.752, 8.544, 14.09], [2.196, 6.754, 10.872], [3.766, 6.496, 10.46], [4.639, 5.95, 23.824], [1.061, 5.87, 20.168], [3.217, 2.249, 14.324], [6.078, 9.453, 22.297], [4.996, 9.335, 18.531], [8.322, 4.485, 15.241], [1.154, 4.249, 18.07], [10.295, 5.882, 18.478], [2.372, 7.728, 19.728], [2.503, 3.93, 15.014], [3.578, 9.459, 19.968], [0.902, 7.593, 18.325], [2.198, 5.952, 23.772], [0.828, 2.452, 22.292], [9.89, 9.452, 23.824], [4.963, 0.703, 22.006], [3.682, 0.379, 17.902], [7.51, 5.692, 16.709], [1.082, 2.54, 20.164], [10.212, 7.702, 22.009], [7.629, 0.649, 19.751], [4.964, 7.701, 22.01], [6.29, 7.67, 18.293], [10.214, 4.203, 22.008], [2.235, 5.291, 16.334], [2.198, 2.452, 23.765], [3.443, 9.004, 14.12], [8.744, 4.2, 23.401], [6.081, 2.452, 22.302], [7.738, 4.119, 19.696], [9.89, 5.951, 23.823], [4.967, 6.052, 18.565], [3.725, 7.674, 18.12], [4.964, 4.2, 22.009], [2.239, 0.699, 21.81], [1.966, 0.957, 14.903], [0.829, 5.953, 22.298], [2.198, 9.455, 23.77], [3.491, 4.199, 23.398], [7.449, 2.454, 23.78], [7.492, 4.197, 21.817], [6.325, 5.953, 20.192], [2.446, 4.161, 19.708], [7.754, 7.643, 19.675], [7.491, 0.707, 21.817], [3.571, 5.931, 20.017], [7.49, 7.701, 21.816], [4.639, 9.451, 23.821], [3.492, 0.7, 23.395], [0.824, 0.827, 18.242], [6.078, 5.95, 22.299], [8.785, 9.464, 19.328], [3.493, 7.7, 23.399], [7.448, 9.455, 23.77], [8.882, 5.92, 20.024], [2.241, 4.203, 21.811], [1.078, 9.464, 20.113], [8.743, 7.701, 23.4], [9.892, 2.45, 23.821], [10.212, 0.701, 22.006], [8.83, 2.231, 19.407], [3.544, 2.461, 19.542], [4.639, 2.449, 23.824], [5.484, 5.948, 16.369], [6.45, 0.395, 18.105], [2.338, 0.732, 19.626], [7.449, 5.953, 23.772], [6.328, 9.418, 20.199], [6.431, 4.521, 18.165], [2.241, 7.701, 21.815], [0.828, 9.452, 22.296], [8.744, 0.701, 23.4], [9.309, 9.784, 16.345], [1.565, 9.46, 16.549], [3.349, 10.187, 15.969], [7.176, 2.343, 16.372], [10.358, 2.587, 18.132], [4.57, 1.465, 15.479], [7.201, 0.036, 15.929], [5.083, 2.477, 17.766], [5.272, 7.419, 14.758], [7.177, 0.412, 12.172], [8.947, 4.358, 17.966], [0.049, 9.424, 18.142], [9.678, 6.752, 14.472], [0.412, 10.252, 15.272], [5.223, 9.232, 16.251], [7.549, 7.153, 15.206], [0.35, 5.853, 16.278], [1.358, 5.372, 10.604], [6.406, 2.453, 20.106], [8.685, 7.008, 17.759]]}, "structure_after_r2SCAN": {"cell_angstrom": [10.5, 10.5, 29.0], "elements": "Si O O O O O O O O O Si O Si O O Si Si Si O O O O Si O O O O O Si O O Si O O O Si Si O O O O O O O O Si O Si O O Si Si Si O Si Si Si Si O O Si O O Si O O O Si O O Si O O O Hf Hf Hf O O Hf Hf O O O O Hf O O O Hf O O Hf O O O Hf O O Hf Hf Hf O Hf O O O O Hf O Hf O O O Hf Hf O O O O Hf O Hf O Hf O O O O Hf O O O O O O O Hf O O O O Hf Hf O O Sc O Sc O Nd Nd Nd O O Sc Nd Sc O O O O O O", "tags": "10111111100010110000100100100100111111000100100010111111100011001100011121121111111122221112121212122121122122222111212221212212122211211121122211111111111111111111", "positions_angstrom": [[6.47, 4.141, 11.482], [1.604, 3.578, 8.586], [9.104, 1.606, 9.548], [9.557, 1.172, 12.072], [6.934, 5.582, 12.054], [8.071, 9.701, 9.805], [5.22, 3.328, 12.168], [5.842, 4.588, 10.042], [5.468, 9.479, 10.503], [5.848, 6.997, 8.949], [1.526, 3.075, 7.053], [8.261, 9.441, 5.322], [8.025, 1.628, 12.392], [1.726, 1.472, 6.988], [2.366, 6.733, 14.842], [1.966, 7.919, 13.733], [8.939, 3.014, 5.968], [4.393, 4.19, 6.995], [9.164, 0.213, 7.445], [5.529, 4.785, 5.936], [4.694, 1.459, 10.154], [5.599, 0.946, 6.15], [9.341, 0.075, 5.827], [0.464, -0.079, 10.136], [7.541, 5.536, 7.506], [2.897, 3.779, 6.389], [3.314, 1.59, 12.359], [0.413, 10.182, 5.565], [8.28, 0.438, 8.765], [2.129, 7.103, 12.333], [4.138, 5.215, 8.228], [7.196, 8.347, 5.954], [1.468, 7.857, 9.885], [7.246, 8.19, 11.833], [0.737, 2.617, 10.793], [1.663, 3.785, 10.159], [10.294, 1.319, 10.622], [3.386, 4.15, 17.56], [1.435, 9.415, 7.805], [3.192, 10.084, 5.917], [8.231, 4.339, 5.264], [7.856, 1.683, 13.998], [5.116, 2.912, 7.691], [6.744, 0.899, 8.48], [8.215, 6.685, 9.861], [7.1, 5.345, 5.946], [7.702, 2.66, 6.992], [7.386, 6.855, 8.45], [2.925, 9.991, 10.087], [7.171, 6.848, 5.266], [1.559, 9.415, 9.454], [4.887, 5.81, 9.498], [4.117, 2.453, 11.293], [7.66, 3.021, 11.609], [4.426, 10.414, 9.72], [8.028, 6.748, 11.527], [6.987, 9.555, 11.016], [1.708, 10.411, 6.549], [7.702, 8.119, 7.483], [9.097, 1.572, 5.176], [8.215, 2.522, 15.441], [9.644, 1.854, 15.872], [4.488, 10.1, 8.146], [6.295, 1.896, 7.288], [9.295, 6.653, 12.452], [3.185, 3.57, 10.619], [5.653, 8.899, 5.972], [4.717, 10.113, 6.537], [10.487, 3.394, 6.479], [0.515, 8.627, 13.834], [2.15, 6.689, 10.793], [3.749, 6.444, 10.461], [4.332, 5.532, 23.51], [0.751, 5.472, 19.844], [3.12, 2.1, 14.233], [5.771, 9.035, 21.983], [4.716, 8.91, 18.228], [7.981, 4.096, 15.142], [0.935, 3.911, 17.734], [10.017, 5.469, 18.124], [2.082, 7.305, 19.426], [2.477, 3.868, 14.731], [3.287, 9.022, 19.666], [0.652, 7.201, 17.975], [1.891, 5.534, 23.458], [0.521, 2.034, 21.978], [9.583, 9.034, 23.509], [4.656, 0.285, 21.692], [3.428, 0.024, 17.688], [7.065, 5.453, 16.31], [0.778, 2.168, 19.833], [9.905, 7.284, 21.695], [7.362, 0.237, 19.45], [4.657, 7.283, 21.696], [6.03, 7.221, 17.938], [9.907, 3.785, 21.694], [2.049, 5.127, 16.102], [1.891, 2.034, 23.451], [3.227, 8.915, 13.91], [8.437, 3.782, 23.087], [5.774, 2.034, 21.988], [7.474, 3.718, 19.377], [9.583, 5.533, 23.509], [4.674, 5.618, 18.286], [3.431, 7.23, 17.816], [4.656, 3.783, 21.695], [1.932, 0.282, 21.496], [1.789, 0.873, 14.77], [0.522, 5.535, 21.983], [1.891, 9.038, 23.456], [3.184, 3.781, 23.084], [7.142, 2.037, 23.465], [7.184, 3.779, 21.502], [6.029, 5.54, 19.889], [2.176, 3.769, 19.402], [7.457, 7.245, 19.366], [7.184, 0.289, 21.503], [3.281, 5.532, 19.745], [7.183, 7.284, 21.502], [4.332, 9.033, 23.507], [3.185, 0.282, 23.081], [0.539, 0.427, 17.969], [5.771, 5.532, 21.985], [8.498, 9.046, 18.984], [3.186, 7.282, 23.085], [7.141, 9.037, 23.456], [8.574, 5.564, 19.662], [1.934, 3.785, 21.497], [0.778, 9.045, 19.793], [8.436, 7.283, 23.086], [9.585, 2.032, 23.507], [9.905, 0.283, 21.691], [8.564, 1.783, 19.196], [3.257, 2.051, 19.336], [4.332, 2.031, 23.51], [5.022, 5.6, 16.033], [6.161, -0.045, 17.827], [2.08, 0.327, 19.338], [7.142, 5.535, 23.458], [6.042, 8.972, 19.883], [6.191, 4.165, 17.827], [1.934, 7.283, 21.501], [0.521, 9.034, 21.982], [8.437, 0.283, 23.086], [8.962, 9.324, 15.832], [1.243, 9.243, 16.254], [3.06, 9.968, 15.75], [7.045, 1.907, 16.369], [10.133, 2.224, 17.976], [4.431, 1.215, 15.365], [6.828, -0.264, 15.652], [4.87, 2.084, 17.638], [4.864, 7.188, 14.498], [7.071, 0.366, 11.985], [8.782, 3.854, 17.784], [-0.202, 9.03, 17.894], [9.444, 7.075, 14.715], [0.094, 10.353, 15.155], [4.914, 8.914, 16.006], [7.114, 6.903, 14.893], [0.13, 5.527, 15.955], [1.312, 5.313, 10.541], [6.111, 2.045, 19.756], [8.448, 6.6, 17.314]]}, "notes_on_the_results": {"known_limit": "Where our DFT code holds a lanthanide's 4f shell in the core, it uses pslibrary's PAW files with an added f projector. That projector was set by agreement with VASP, so a repeat in VASP isn't wholly independent. "}, "run_times": ["melt and quench of 2 cells with the learned potential PET-MAD, 64 runs (164 atoms): 2,202 to 6,378 s each on 4 vCPUs (AMD EPYC, Intel Xeon).", "r²SCAN relaxation in our DFT code, 128 runs (164 atoms): 132 to 704 s each on 16 vCPUs (AMD EPYC, Intel Xeon).", "HSE06 single point in our DFT code, 4 runs (164 atoms): 435 to 778 s each on 16 vCPUs (AMD EPYC)."]}